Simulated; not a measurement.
{"series": "Loss of NiPr2 from MCl3(NiPr2) as a radical, in the gas", "what_changes": "the central atom, M", "about": "These values are gathered from the members' own records, and the series may have further members that aren't given here. A pair of members is compared in the methods that have both. The methods disagree on it if two put it in opposite orders, each by more than any stated margin, and it's otherwise too close to tell if one is within that margin. Signs are counted likewise. A percentage is null where the mean size is within the margin. Agreement between methods doesn't show that they're right.", "quantities": [{"quantity": "the reaction's enthalpy at 298 K, in kJ/mol", "methods_and_checks": [{"for": ["ZrCl3(NiPr2)", "HfCl3(NiPr2)", "VCl3(NiPr2)"], "about": "Single points, in Gaussian bases, on PBE0-D3(BJ) structures, with shared vibrational and spin–orbit terms. CCSD(T) is in a triple-zeta basis, with MP2's correction to quadruple zeta. A member may never have been made. The check that follows covers only the members that are marked as within it. On 30 measured transition metals' bond enthalpies (nearly all to F, Cl or methyl, and none of them to Zr or Hf), ωB97M-V is off by a mean of 18 kJ/mol (4.8%), and passes the marks that were set beforehand."}, {"for": ["SiCl3(NiPr2)", "GeCl3(NiPr2)", "SnCl3(NiPr2)"], "about": "Single points, in Gaussian bases, on PBE0-D3(BJ) structures, with shared vibrational and spin–orbit terms. CCSD(T) is in a triple-zeta basis, with MP2's correction to quadruple zeta. A member may never have been made. The check that follows covers only the members that are marked as within it. On 36 measured main-group bond enthalpies (nearly all to H, halogens or alkyls, and none of them to Ga or In), ωB97M-V is off by a mean of 10 kJ/mol (3.1%), and passes the marks that were set beforehand."}], "members": [{"member": "ZrCl3(NiPr2)", "ωB97M-V": 381.2, "PBE0-D3(BJ)": 374.4, "r²SCAN-D4": 364.1, "ωB97M(2)": 391.2, "CCSD(T)": 392.8}, {"member": "HfCl3(NiPr2)", "ωB97M-V": 407.3, "PBE0-D3(BJ)": 395.4, "r²SCAN-D4": 385.0, "ωB97M(2)": 419.0, "CCSD(T)": 417.7}, {"member": "VCl3(NiPr2)", "note": "ωB97M-V's reaction energy is 51 kJ/mol below CCSD(T)'s 315 (both electronic), so the main value is unsure. The DFT code warned of VCl3 in CCSD(T) (reference not lowest), so that method's value is less sure.", "ωB97M-V": 252.7, "PBE0-D3(BJ)": 262.8, "r²SCAN-D4": 286.3, "ωB97M(2)": 306.7, "CCSD(T)": 303.3}, {"member": "SiCl3(NiPr2)", "ωB97M-V": 406.7, "PBE0-D3(BJ)": 378.8, "r²SCAN-D4": 359.2, "ωB97M(2)": 408.4, "CCSD(T)": 403.8}, {"member": "GeCl3(NiPr2)", "ωB97M-V": 293.4, "PBE0-D3(BJ)": 279.1, "r²SCAN-D4": 259.5, "ωB97M(2)": 307.7, "CCSD(T)": 308.6}, {"member": "SnCl3(NiPr2)", "ωB97M-V": 247.1, "PBE0-D3(BJ)": 230.7, "r²SCAN-D4": 213.1, "ωB97M(2)": 258.3, "CCSD(T)": 256.9}], "agreement": {"margin": 4.0, "all methods": {"on_each_member's_sign": {"agree": 6, "disagree": 0}, "on_each_pair's_order": {"agree": 12, "disagree": 2, "too_close_to_tell": 1}}, "PBE0-D3(BJ) against ωB97M-V": {"on_each_member's_sign": {"agree": 6, "disagree": 0}, "on_each_pair's_order": {"agree": 14, "disagree": 0, "too_close_to_tell": 1}, "mean_difference": -11.2, "mean_absolute_difference_as_percent_of_the_mean_size": 4.4, "mean_absolute_difference_in_changes_between_members_as_percent_of_their_mean_size": 16.4}, "r²SCAN-D4 against ωB97M-V": {"on_each_member's_sign": {"agree": 6, "disagree": 0}, "on_each_pair's_order": {"agree": 12, "disagree": 2, "too_close_to_tell": 1}, "mean_difference": -20.2, "mean_absolute_difference_as_percent_of_the_mean_size": 9.5, "mean_absolute_difference_in_changes_between_members_as_percent_of_their_mean_size": 34.6}, "ωB97M(2) against ωB97M-V": {"on_each_member's_sign": {"agree": 6, "disagree": 0}, "on_each_pair's_order": {"agree": 13, "disagree": 0, "too_close_to_tell": 2}, "mean_difference": 17.2, "mean_absolute_difference_as_percent_of_the_mean_size": 5.2, "mean_absolute_difference_in_changes_between_members_as_percent_of_their_mean_size": 20.4}, "CCSD(T) against ωB97M-V": {"on_each_member's_sign": {"agree": 6, "disagree": 0}, "on_each_pair's_order": {"agree": 14, "disagree": 0, "too_close_to_tell": 1}, "mean_difference": 15.8, "mean_absolute_difference_as_percent_of_the_mean_size": 5.1, "mean_absolute_difference_in_changes_between_members_as_percent_of_their_mean_size": 21.1}}}, {"quantity": "the length of the bond that breaks, in Å", "methods_and_checks": ["Relaxed in PBE0-D3(BJ), in the DFT code. On 33 measured gas-phase bond lengths, PBE0-D3(BJ) is off by a mean of 0.009 Å (0.5%), and passes the marks that were set beforehand."], "members": [{"member": "ZrCl3(NiPr2)", "PBE0-D3(BJ)": 1.967}, {"member": "HfCl3(NiPr2)", "PBE0-D3(BJ)": 1.965}, {"member": "VCl3(NiPr2)", "PBE0-D3(BJ)": 1.781}, {"member": "SiCl3(NiPr2)", "PBE0-D3(BJ)": 1.68}, {"member": "GeCl3(NiPr2)", "PBE0-D3(BJ)": 1.789}, {"member": "SnCl3(NiPr2)", "PBE0-D3(BJ)": 1.987}]}]}